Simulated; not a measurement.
{"formula": "Ba2Pd6AgSb", "space_group": "C2/m", "property": "electric field gradients and quadrupole couplings", "method": {"name": "r²SCAN", "program": "our DFT code", "known_error": "In our tests on 74 crystals, 83 quadrupole couplings of various elements lay typically 10% from the measured ones, and within 25% four times in five, though small ones can be far off."}, "notes": ["The gradients are for atoms at rest. Vzz is the tensor's principal value of largest size. A coupling is the size of eQVzz/h, for the isotope's tabulated quadrupole moment Q (Stone, IAEA, INDC(NDS)-0833, 2021). A site's number counts its element's sites in the structure's order.", "Spin–orbit coupling is left out, which can move the gradients at and beside Sb. In our tests it moved some heavy elements' by next to nothing, and Bi's in Bi₂Se₃ by over half."], "caution": "Some of these results are doubtful; see the notes after them.", "structure": {"cell": {"a": 12.656, "b": 5.62, "c": 8.962, "beta": 132.97}, "sites": [["Ba", "4i", 0.2642, 0, 0.805], ["Pd", "4i", 0.2481, 0, 0.4043], ["Pd", "8j", 0.0153, 0.2403, 0.2775], ["Ag", "2a", 0, 0, 0], ["Sb", "2d", 0, 0.5, 0.5]], "relaxed_in": "r²SCAN", "starting_structure": "a calculated one from the Alexandria database"}, "values": {"sites": {"Ba": {"Vzz_1e21_V_per_m2": -1.45, "asymmetry": 0.68, "isotope": "137Ba", "quadrupole_coupling_size_MHz": 8.28, "highest_NQR_line_MHz": 4.45}, "Pd1": {"Vzz_1e21_V_per_m2": -7.31, "asymmetry": 0.74, "isotope": "105Pd", "quadrupole_coupling_size_MHz": 117, "highest_NQR_line_MHz": 32.2}, "Pd2": {"Vzz_1e21_V_per_m2": -8.77, "asymmetry": 0.3, "isotope": "105Pd", "quadrupole_coupling_size_MHz": 140, "highest_NQR_line_MHz": 41.2}, "Ag": {"Vzz_1e21_V_per_m2": -16.1, "asymmetry": 0.31}, "Sb": {"Vzz_1e21_V_per_m2": -13.0, "asymmetry": 0.37, "Vzz_axis": "at 35° to its shortest bond (to Pd)", "isotope": "121Sb", "quadrupole_coupling_size_MHz": 171, "highest_NQR_line_MHz": 50.0}}}, "ground_state": {"method": "r²SCAN", "program": "our DFT code", "energy_above_hull_meV_per_atom": 72, "magnetic_order": "none"}, "notes_on_the_results": {"notes": ["By Löwdin's projections, Sb's p orbital along the axis of Vzz holds 1.19 electrons, and the two across it 1.09 each on average. These counts move charge from anions to cations, so they compare only between sites with like neighbours, and to about 0.03 electron. In our tests an imbalance of under 0.2 electron followed the gradient poorly.", "The gradient at Pd1 and Pd2 is what is left of large parts that cancel. In our repeats of gradients over 0.3 × 10²¹ V/m² that passed our other checks, our DFT code's and VASP's sizes differed by over a quarter at 3 of 36 sites of Pd and 12 of 55 of Pt.", "At Ba, Pd1, Pd2 and Ag, a coarser mesh of k-points may change the gradient by up to a quarter, or by 0.04 × 10²¹ V/m² where it is small."]}, "run_times": {"this_property": ["Our DFT code, r²SCAN single point with electric field gradients, 2 runs (10 atoms): 25 s (864 k-points) and 50 s (1,944 k-points) on 16 vCPUs (AMD EPYC).", "Our DFT code, r²SCAN single point (10 atoms, 384 k-points): 21 s on 16 vCPUs (AMD EPYC).", "Together these used 26 vCPU-minutes."]}}